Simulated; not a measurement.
{"formula": "Ag3F8", "space_group": "P2_1/c", "property": "dielectric response", "method": {"name": "r²SCAN finite displacements for the vibrations and the Born charges, by forces and Berry phases, and HSE06 perturbation theory for the electronic permittivity, at 0 K, in its magnetic order and averaged over that order's domains", "program": "dft", "known_error": "In our tests of this method on magnetic insulators in which HSE06 gave a value, most of them with a U, the electronic permittivity was typically 5% from the measured one (12 crystals, whose mean errors reached 10%), and the static one typically 7% (15, many measured at room temperature, whose mean errors reached 21%), but no tested crystal had a moment on a 4d or 5d metal."}, "notes": ["Perturbation theory here doesn't take r²SCAN with spin, so the electronic permittivity is HSE06's, on the same structure.", "The indices and the reflectance, at normal incidence, hold well below the gap and above the vibrations, and the polarisability is by Clausius and Mossotti's relation. A single permittivity is a mean over directions, and the single index and the reflectance follow from the mean electronic permittivity. The principal indices are listed lowest first, and the birefringence is their spread.", "Tensors have x along a and y in the plane of a and b, and a Born tensor is that of the atom at its site's listed position, with a row for each direction of the field. An element's sites are numbered in the structure's order.", "The listed frequencies are harmonic, at Γ and transverse, with each degenerate set given once. Stability away from Γ wasn't calculated.", "The remaining notes are on the crystal's structure and ground state.", "r²SCAN can choose the wrong magnetic order, or give one to a crystal that really has none."], "caution": "Some of these results are doubtful; see the notes after them.", "structure": {"cell": {"a": 4.952, "b": 11.155, "c": 6.961, "beta": 128.99}, "sites": [["Ag", "2a", 0, 0, 0], ["Ag", "4e", 0.2506, 0.1855, 0.5218], ["F", "4e", 0.0522, 0.7183, 0.7695], ["F", "4e", 0.0894, 0.0347, 0.3373], ["F", "4e", 0.4173, 0.1679, 0.208], ["F", "4e", 0.4621, 0.5928, 0.6711]], "relaxed_in": "r²SCAN", "starting_structure": "a measured one from the Crystallography Open Database"}, "values": {"static_permittivity": null, "electronic_permittivity": 3.43, "ionic_permittivity": null, "refractive_index": 1.85, "principal_refractive_indices": [1.548, 1.949, 2.025], "birefringence": 0.476, "reflectance_below_the_gap": 0.089, "electronic_polarisability_Å3_per_formula_unit": 16.0, "static_permittivity_tensor": null, "electronic_permittivity_tensor": [[2.41, 0, 0.15], [0, 3.8, 0], [0.15, 0, 4.08]], "born_charges_e": [{"site": "Ag1", "mean": 2.44, "tensor": [[1.91, 0.2, 0.09], [-0.22, 2.8, 0.14], [0.12, 0.08, 2.61]]}, {"site": "Ag2", "mean": 2.44, "tensor": [[1.34, -0.12, 0.09], [0.22, 2.94, -0.32], [-0.12, 0.45, 3.04]]}, {"site": "F1", "mean": -0.87, "tensor": [[-0.68, 0.16, -0.11], [0.05, -0.88, 0.72], [0.02, 0.51, -1.05]]}, {"site": "F2", "mean": -0.91, "tensor": [[-0.47, -0.09, 0.18], [0.01, -1.17, -0.53], [0.22, -1.01, -1.08]]}, {"site": "F3", "mean": -0.95, "tensor": [[-0.62, -0.32, 0.13], [-0.12, -1.42, 0.55], [0.02, 0.5, -0.8]]}, {"site": "F4", "mean": -0.94, "tensor": [[-0.53, -0.18, -0.34], [-0.13, -0.87, -0.73], [-0.21, -0.74, -1.42]]}], "infrared_active_frequencies_cm-1": [30, 58, 74, 82, 92, 96, 116, 121, 141, 142, 153, 175, 179, 209, 212, 219, 231, 238, 240, 252, 271, 326, 333, 340, 350, 456, 463, 491, 507, 551, 559, 563, 578], "permittivity_that_each_adds": null, "other_optical_frequencies_cm-1": [41, 60, 62, 63, 82, 104, 107, 115, 133, 166, 194, 196, 210, 220, 226, 237, 245, 262, 276, 286, 309, 320, 420, 428, 481, 487, 545, 546, 564, 601], "highest_polar_longitudinal_frequency_cm-1": 620}, "ground_state": {"method": "r²SCAN", "program": "dft", "energy_above_hull_meV_per_atom": 0, "magnetic_order": "antiferromagnetic", "kind_of_order_is_decided_in_this_method": false}, "notes_on_the_results": {"notes": ["The static permittivity is too unsure to count as a result. A polar vibration, at 30 cm⁻¹, is too near zero to tell whether the crystal would distort, since for such a vibration a real frequency under 51 cm⁻¹ can't be told from an imaginary one. As calculated, the static permittivity would be 8.64 along b, and from 4.39 to 5.76 in the plane of a and c, with a mean of 6.26. The polar vibrations' mean frequency, weighted by what each adds and taken over inverse squares, is only roughly 60 cm⁻¹.", "The lowest optical vibration's kinetic energy is 67% Ag and 33% F, and the highest one's 75% F and 25% Ag.", "Where the gap without exact exchange is narrow or closed, as it is here, HSE06's electronic permittivity can be far off.", "The structure's symmetry forbids piezoelectricity.", "For comparison, the crystal was relaxed again and calculated wholly in PBEsol, with a U of 5 eV on Ag. Its volume there is 2.4% larger. That gives a mean electronic permittivity of 4.11 and a static one of 6.86, with the lowest vibration at 25 cm⁻¹. That relaxation, and any run in PBEsol with phonons or Berry phases, count in this record's times, but not in its values.", "The remaining notes are on the crystal's structure and ground state.", "The magnetic order is undecided, since the lowest states are too close to rank with confidence.", "The gap depends on the order: in r²SCAN and on the same k-points, another state, with a net moment of 1.0 μB per formula unit, has a gap that is 0.11 eV narrower.", "Without a U, the gap in r²SCAN of a compound with moments on an open d shell can be several times too narrow."]}, "run_times": {"this_property": ["r²SCAN finite-difference Γ-point phonons with their ground state (44 atoms, 40 k-points, spin-polarised): 3.0 h on 16 vCPUs (AMD EPYC).", "r²SCAN single point with Berry-phase polarisation, 67 runs (44 atoms, 128 k-points, spin-polarised): 12 to 28 min each on 16 vCPUs (AMD EPYC), summing to 21 h.", "HSE06 single point (44 atoms, 16 k-points, spin-polarised): 2.7 min on 16 vCPUs (AMD EPYC).", "HSE06 DFPT permittivity and Born charges with their ground state (44 atoms, 16 k-points, spin-polarised): 2.4 h on 32 vCPUs (AMD EPYC).", "PBEsol+U single point, 2 runs (44 atoms, 20 k-points, spin-polarised): 19 to 29 s each on 16 vCPUs (AMD EPYC).", "PBEsol+U search for the lowest filling of the orbitals (44 atoms, 6 k-points, spin-polarised, light settings): 76 s on 4 vCPUs (AMD EPYC).", "PBEsol+U relaxation, 2 runs (44 atoms, spin-polarised): 69 s (20 k-points, 10 steps) and 80 s (72 k-points, 2 steps) on 16 vCPUs (AMD EPYC).", "PBEsol+U single point with band energies, 3 runs (44 atoms, 72 k-points, spin-polarised): from 1.9 min (bands at 27 k-points) to 2.5 min (bands at 68 k-points) on 16 vCPUs (AMD EPYC), summing to 6.6 min.", "PBEsol+U DFPT Γ-point phonons, permittivity and Born charges with their ground state (44 atoms, 40 k-points, 160-point k-mesh for the field's response in a reduced basis, spin-polarised): 5.0 h on 32 vCPUs (AMD EPYC).", "Together these used 631 vCPU-hours."]}}